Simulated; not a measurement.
{"material": "amorphous In₃₇Sn₃₆Zn₂₇ oxide", "family": "amorphous oxide semiconductors", "design": {"base": "Zn", "second": "Sn", "second_percent": 36, "third": "In", "third_percent": 37, "fourth": null, "fourth_percent": 0}, "nominal_atomic_percent": {"In": 14.54, "O": 60.71, "Sn": 14.15, "Zn": 10.61}, "method": "One cell of this glass, which learned potentials quenched from the melt and DFT then relaxed. One cell's values scatter about the glass's. Springs kept the hot anions from pairing. So fast a quench leaves more disorder than a real glass has, and the composition may really crystallise or unmix. VASP then calculated the cells in r²SCAN+rVV10 at one k-point, without spin. A cell counts as relaxed if no force is over 0.15 eV/Å. A learned potential proposes how the ions follow a strain or a field, and directions in which it slides are pinned. That can leave one cell's modulus a fifth too high. The moduli are Voigt's averages, an upper bound. Neighbours are counted within 1.32 times the cation's usual distance to its three nearest anions, and their means are over the cations. The mean bond length averages each kind of bond's median. The formation energy is from the elements' crystals and molecules, whose runs had their own cutoff and k-meshes, with no correction. The electrons' responses are plain r²SCAN's. The spectrum is of independent electrons on a finer mesh, with the empty bands raised by HSE06's shift. Tauc's line is fitted where α is 30,000 to 200,000 per cm, and no gap is given where it ends well below the cells' lowest transitions. The index is at 633 nm, from ε∞ in a finite field, with that spectrum's dispersion.", "check_against_measurements": {"summary": "Against measurements on dense films and bulk glasses of oxides and oxynitrides, this method's mean error, and its root-mean-square error in a change, were: density 1% low and 5% (45 cases); Young's modulus 18% low and 21% (29 cases); index 1% high and 3% (34 cases); dielectric constant κ 3% low and 37% (76 cases); Tauc gap 13% low and 23% (31 cases, and 1 with no value). Over amorphous materials of all sorts, they were 1% high and 2% for 50 bond lengths, and 1% high and 13% for 53 coordination numbers. No formation energy or thermal conductivity was compared.", "properties": {"density": {"bar": "met", "least_change_taken_as_resolved": "12%"}, "Young's modulus": {"bar": "missed, with an error in a change of 21% (23% among films), against a bar of 11% and 64% for predicting no change", "least_change_taken_as_resolved": "26%"}, "refractive index": {"bar": "missed, with an error in a change of 4.1% among films, against a bar of 3.5% and 19% for predicting no change", "least_change_taken_as_resolved": "7%"}, "dielectric constant κ": {"bar": "missed, with an error in a change of 37% (45% among films), against a bar of 15% and 90% for predicting no change", "least_change_taken_as_resolved": "57%"}, "mean bond length": {"bar": "missed, with an error in a change of 2.7% among films, against a bar of 2% and 22% for predicting no change", "least_change_taken_as_resolved": "4%"}, "mean coordination number": {"bar": "missed, with an error in a change of 13% (15% among films), against a bar of 10% and 69% for predicting no change", "least_change_taken_as_resolved": "17%"}}}, "atoms_in_the_cell": {"In": 14, "O": 59, "Sn": 14, "Zn": 10}, "density_g_per_cm3": 6.51, "youngs_modulus_gpa": 118.335, "mean_coordination": 5.395, "mean_bond_length_angstrom": 2.086, "formation_energy_ev_per_atom": -1.739, "bulk_modulus_gpa": 115.03, "shear_modulus_gpa": 44.535, "failures": [], "structure_from_the_learned_potential": {"cubic_cell_side_angstrom": 10.751, "positions_angstrom": {"In": [[10.39, 1.966, 3.11], [7.333, 6.977, 3.952], [8.892, 10.505, 6.006], [5.927, 9.212, 6.469], [4.133, 3.293, 0.398], [1.679, 4.302, 9.178], [7.314, 2.534, 0.984], [9.404, 2.079, 8.585], [4.304, 6.668, 9.306], [2.959, 2.52, 4.254], [5.542, 8.566, 1.046], [6.288, 1.782, 6.334], [3.766, 4.592, 6.518], [2.612, 9.772, 4.605]], "O": [[8.045, 6.165, 5.753], [8.84, 5.642, 0.505], [3.797, 2.722, 2.375], [6.086, 10.159, 2.229], [9.859, 3.831, 7.334], [3.02, 0.033, 1.22], [3.071, 7.933, 5.499], [9.051, 2.995, 1.933], [8.867, 9.224, 1.692], [3.867, 0.584, 4.057], [7.554, 5.134, 2.913], [5.659, 7.676, 7.915], [6.013, 4.126, 0.402], [5.117, 0.082, 7.546], [5.073, 2.287, 8.712], [0.045, 0.943, 1.274], [6.899, 0.065, 5.31], [1.189, 7.18, 0.871], [8.56, 8.562, 4.567], [2.79, 5.887, 7.921], [6.418, 2.029, 2.915], [5.415, 1.44, 0.364], [1.366, 8.503, 8.316], [2.118, 4.256, 5.179], [5.305, 5.046, 7.942], [5.748, 7.924, 4.93], [3.727, 8.139, 0.082], [7.165, 3.415, 5.575], [9.302, 8.646, 9.802], [10.585, 9.269, 6.216], [2.373, 0.122, 6.393], [0.763, 4.499, 2.251], [10.572, 0.441, 9.38], [10.612, 3.432, 9.833], [7.93, 8.927, 7.269], [3.223, 5.145, 10.547], [2.214, 3.019, 7.568], [5.749, 6.966, 2.444], [2.538, 6.246, 3.143], [7.62, 1.104, 7.858], [2.386, 0.323, 8.922], [6.263, 7.005, 10.448], [9.314, 0.249, 3.838], [10.022, 4.178, 4.251], [1.136, 9.338, 3.131], [6.437, 9.552, 9.99], [8.149, 6.244, 8.441], [3.731, 8.734, 2.895], [10.351, 1.119, 6.882], [0.369, 6.496, 5.842], [1.052, 1.823, 4.543], [0.258, 5.999, 9.133], [4.908, 5.219, 4.761], [2.354, 2.629, 10.457], [7.949, 3.401, 9.515], [0.882, 9.553, 0.179], [4.299, 2.503, 6.021], [8.06, 0.927, 10.553], [10.109, 6.763, 3.169]], "Sn": [[4.7, 0.849, 2.255], [7.431, 8.029, 9.056], [9.316, 4.916, 9.378], [9.513, 4.927, 2.264], [2.338, 8.783, 1.459], [0.842, 10.355, 7.629], [6.27, 0.663, 9.345], [3.479, 1.401, 7.615], [0.397, 7.801, 9.902], [0.886, 5.538, 4.172], [4.206, 7.015, 3.983], [1.593, 0.843, 10.716], [9.983, 8.894, 3.269], [9.535, 10.381, 0.245]], "Zn": [[2.109, 5.534, 1.343], [7.394, 0.224, 3.387], [6.617, 6.053, 6.981], [6.323, 3.866, 3.912], [9.465, 7.526, 6.183], [0.596, 2.877, 6.243], [1.819, 7.231, 6.856], [8.832, 4.369, 5.801], [6.203, 3.912, 9.095], [6.817, 5.768, 1.09]]}}, "structure_relaxed_by_dft": {"cubic_cell_side_angstrom": 10.748, "positions_angstrom": {"In": [[10.389, 1.968, 3.11], [7.343, 6.971, 3.947], [8.888, 10.501, 6.006], [5.917, 9.213, 6.465], [4.13, 3.298, 0.397], [1.672, 4.303, 9.17], [7.315, 2.544, 0.98], [9.404, 2.081, 8.574], [4.293, 6.676, 9.299], [2.962, 2.522, 4.248], [5.551, 8.566, 1.045], [6.286, 1.783, 6.332], [3.758, 4.585, 6.518], [2.605, 9.782, 4.601]], "O": [[8.041, 6.157, 5.743], [8.841, 5.639, 0.499], [3.796, 2.725, 2.368], [6.09, 10.151, 2.234], [9.863, 3.839, 7.337], [3.014, 0.037, 1.23], [3.067, 7.938, 5.491], [9.048, 2.995, 1.936], [8.861, 9.223, 1.687], [3.873, 0.588, 4.058], [7.555, 5.126, 2.911], [5.651, 7.68, 7.921], [6.009, 4.124, 0.399], [5.111, 0.072, 7.563], [5.074, 2.294, 8.71], [0.039, 0.947, 1.277], [6.891, 0.065, 5.31], [1.205, 7.173, 0.863], [8.55, 8.564, 4.567], [2.78, 5.883, 7.919], [6.418, 2.029, 2.913], [5.403, 1.433, 0.359], [1.37, 8.507, 8.319], [2.099, 4.247, 5.188], [5.293, 5.054, 7.931], [5.756, 7.87, 4.97], [3.733, 8.156, 0.067], [7.166, 3.414, 5.576], [9.294, 8.636, 9.804], [10.588, 9.265, 6.218], [2.387, 0.117, 6.398], [0.765, 4.493, 2.254], [10.563, 0.437, 9.367], [10.608, 3.426, 9.834], [7.933, 8.921, 7.265], [3.232, 5.152, 10.54], [2.214, 3.009, 7.572], [5.746, 6.963, 2.45], [2.536, 6.243, 3.146], [7.621, 1.1, 7.855], [2.389, 0.327, 8.933], [6.264, 7.002, 10.45], [9.319, 0.248, 3.844], [10.025, 4.163, 4.257], [1.138, 9.309, 3.132], [6.452, 9.552, 9.989], [8.152, 6.243, 8.423], [3.735, 8.728, 2.895], [10.35, 1.125, 6.87], [0.362, 6.511, 5.827], [1.067, 1.792, 4.524], [0.256, 5.999, 9.131], [4.884, 5.189, 4.74], [2.348, 2.637, 10.458], [7.947, 3.398, 9.514], [0.879, 9.553, 0.184], [4.299, 2.502, 6.02], [8.058, 0.928, 10.557], [10.098, 6.764, 3.156]], "Sn": [[4.701, 0.848, 2.251], [7.427, 8.019, 9.052], [9.312, 4.915, 9.373], [9.51, 4.926, 2.259], [2.344, 8.78, 1.454], [0.847, 10.358, 7.625], [6.27, 0.663, 9.346], [3.482, 1.399, 7.619], [0.397, 7.8, 9.899], [0.882, 5.538, 4.17], [4.206, 7.011, 3.985], [1.589, 0.848, 10.72], [9.975, 8.893, 3.268], [9.532, 10.38, 0.238]], "Zn": [[2.117, 5.518, 1.343], [7.399, 0.235, 3.386], [6.596, 6.068, 6.952], [6.311, 3.864, 3.912], [9.445, 7.521, 6.211], [0.601, 2.881, 6.217], [1.813, 7.238, 6.854], [8.832, 4.369, 5.804], [6.208, 3.93, 9.081], [6.798, 5.759, 1.102]]}}, "run_times": ["melt and quench on the learned potential PET-MAD-S 1.6 (with VASP's single points, to correct its pressure), 6 runs (97 to 104 atoms): 3,025 to 4,926 s each on 16 vCPUs (AMD EPYC, Intel Xeon).", "r²SCAN+rVV10 relaxation in VASP, 6 runs (97 to 104 atoms): 651 to 4,649 s each on 16 vCPUs (AMD EPYC, Intel Xeon).", "r²SCAN response to a field in VASP, 4 runs (97 to 104 atoms): 1,828 to 3,438 s each on 16 vCPUs (AMD EPYC, Intel Xeon).", "r²SCAN+rVV10 force constants in VASP, 4 runs (97 to 104 atoms): 1,389 to 2,051 s each on 16 vCPUs (AMD EPYC, Intel Xeon).", "r²SCAN+rVV10 elastic constants in VASP, 6 runs (97 to 104 atoms): 2,302 to 9,139 s each on 16 vCPUs (AMD EPYC, Intel Xeon).", "HSE06 levels in VASP, 4 runs (97 to 104 atoms): 258 to 468 s each on 16 vCPUs (AMD EPYC, Intel Xeon).", "r²SCAN optical spectrum in VASP, 4 runs (97 to 104 atoms): 1,393 to 2,452 s each on 16 vCPUs (Intel Xeon)."]}